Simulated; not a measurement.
{"formula": "Ba2Ni7F18", "space_group": "P-1", "property": "electric field gradients and quadrupole couplings", "method": {"name": "r²SCAN+U (U = 2.4 eV on Ni)", "program": "our DFT code", "known_error": "In our tests on 74 crystals, none a known magnet or with a U, 83 quadrupole couplings lay typically 10% from the measured ones, but small ones can be far off, and in four salts with nearly degenerate d orbitals Fe's Mössbauer splittings were mostly 1.6 to 3 times too large."}, "notes": ["The gradients are for atoms at rest. Vzz is the tensor's principal value of largest size. A coupling is the size of eQVzz/h, for the isotope's tabulated quadrupole moment Q (Stone, IAEA, INDC(NDS)-0833, 2021). A site's number counts its element's sites in the structure's order.", "The gradient at Ni1, Ni2, Ni3 and Ni4 is less sure than the known error says. In our repeats of gradients over 0.3 × 10²¹ V/m² that passed our other checks, our DFT code's and VASP's sizes differed by over a quarter at 17 of 48 sites of Ni and 12 of 44 of Ir, against 4% of all others.", "The gradients are those of the magnetic state, whose order, uneven filling of the orbitals or slight distortion can give a site a gradient or an asymmetry that the structure's symmetry forbids. Where it makes a site's atoms differ, the largest is given. An NQR line leaves out the hyperfine field of that order, which would split it.", "The remaining notes are on the crystal's structure and ground state.", "In our tests on five chlorides and bromides, the gap in r²SCAN with a U was up to 1.5 eV too narrow. We have tested no fluoride, whose gap may be several eV too narrow.", "r²SCAN+U can choose the wrong magnetic order, or give one to a crystal that really has none."], "caution": "Some of these results are doubtful; see the notes after them.", "structure": {"cell": {"a": 6.922, "b": 7.225, "c": 7.446, "alpha": 94.44, "beta": 93.24, "gamma": 115.76}, "sites": [["Ba", "2i", 0.3132, 0.6928, 0.1339], ["Ni", "1a", 0, 0, 0], ["Ni", "2i", 0.1818, 0.3848, 0.6962], ["Ni", "2i", 0.1903, 0.8769, 0.6823], ["Ni", "2i", 0.3948, 0.2786, 0.3825], ["F", "2i", 0.0807, 0.2833, 0.929], ["F", "2i", 0.0964, 0.1249, 0.2602], ["F", "2i", 0.0986, 0.6055, 0.7796], ["F", "2i", 0.1084, 0.7717, 0.4257], ["F", "2i", 0.283, 0.0077, 0.9436], ["F", "2i", 0.2953, 0.1754, 0.6212], ["F", "2i", 0.318, 0.5128, 0.4727], ["F", "2i", 0.4802, 0.5615, 0.8232], ["F", "2i", 0.4957, 0.9224, 0.6812]], "relaxed_in": "r²SCAN+U (U = 2.4 eV on Ni)", "starting_structure": "a measured one from the Crystallography Open Database"}, "values": {"sites": {"Ba": {"Vzz_1e21_V_per_m2": 2.26, "asymmetry": 0.96, "Vzz_axis": "towards a neighbouring F", "isotope": "137Ba", "quadrupole_coupling_size_MHz": 12.9, "highest_NQR_line_MHz": 7.35}, "Ni1": {"Vzz_1e21_V_per_m2": 1.42, "asymmetry": 0.46, "isotope": "61Ni", "quadrupole_coupling_size_MHz": 5.57, "highest_NQR_line_MHz": 2.88}, "Ni2": {"Vzz_1e21_V_per_m2": -2.11, "asymmetry": 0.02, "isotope": "61Ni", "quadrupole_coupling_size_MHz": 8.27, "highest_NQR_line_MHz": 4.13}, "Ni3": {"Vzz_1e21_V_per_m2": -1.87, "asymmetry": 0.11, "isotope": "61Ni", "quadrupole_coupling_size_MHz": 7.33, "highest_NQR_line_MHz": 3.67}, "Ni4": {"Vzz_1e21_V_per_m2": 1.44, "asymmetry": 0.73, "isotope": "61Ni", "quadrupole_coupling_size_MHz": 5.63, "highest_NQR_line_MHz": 3.06}, "F1": {"Vzz_1e21_V_per_m2": 6.81, "asymmetry": 0.54}, "F2": {"Vzz_1e21_V_per_m2": -9.12, "asymmetry": 0.58}, "F3": {"Vzz_1e21_V_per_m2": 6.66, "asymmetry": 0.63}, "F4": {"Vzz_1e21_V_per_m2": 8.79, "asymmetry": 0.83}, "F5": {"Vzz_1e21_V_per_m2": -4.95, "asymmetry": 0.45}, "F6": {"Vzz_1e21_V_per_m2": -6.53, "asymmetry": 0.53}, "F7": {"Vzz_1e21_V_per_m2": -3.4, "asymmetry": 0.19}, "F8": {"Vzz_1e21_V_per_m2": -4.93, "asymmetry": 0.6}, "F9": {"Vzz_1e21_V_per_m2": 8.82, "asymmetry": 0.73}}}, "ground_state": {"method": "r²SCAN+U", "program": "our DFT code", "energy_above_hull_meV_per_atom": 0, "magnetic_order": "ferrimagnetic"}, "notes_on_the_results": {"notes": ["Where the asymmetry is near 1, Vzz's sign and axis say little."]}, "run_times": {"this_property": ["Our DFT code, r²SCAN+U single point with electric field gradients (27 atoms, 144 k-points, spin-polarised): 2.5 min on 16 vCPUs (AMD EPYC)."]}}